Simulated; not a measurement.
{"formula": "Cu2Si2As3P", "space_group": "C2", "property": "band gap", "method": {"name": "HSE06, without phonons or spin–orbit coupling", "program": "dft", "known_error": "In our tests HSE06 closed several narrow gaps, of up to 0.3 eV, and an optical one of 0.75 eV. A zero can also be false where the real crystal has a lower symmetry."}, "values": {"band_gap_eV": 0.0}, "structure": {"cell": {"a": 11.76, "b": 5.562, "c": 5.335, "beta": 115.98}, "sites": [["Cu", "4c", 0.1162, 0, 0.8552], ["Si", "4c", 0.1246, 0.518, 0.3801], ["As", "2a", 0, 0.2645, 0], ["As", "4c", 0.2493, 0.2654, 0.7605], ["P", "2b", 0, 0.756, 0.5]], "relaxed_in": "r²SCAN", "starting_structure": "a calculated one from the Open Quantum Materials Database"}, "ground_state": {"method": "r²SCAN", "program": "dft", "energy_above_hull_meV_per_atom": 51, "band_gap_eV": 0.0, "magnetic_order": "none"}, "run_times": {"this_property": ["HSE06 single point with band energies (8 atoms, 5×5×5 k-mesh, bands at 7 k-points): 92 s on 16 vCPUs (AMD EPYC)."]}}